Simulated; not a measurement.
{"formula": "BaTa2F12", "space_group": "P1", "property": "phonon spectrum", "method": {"name": "harmonic phonons by finite displacements in r²SCAN", "program": "The DFT code for the forces and phonopy 4.13 for the interpolation, with our own scripts for the force constants and sums", "known_error": "In our tests of r²SCAN on insulators without moments, the highest optical frequency at Γ, without any longitudinal shift, was typically 1.3% from the measured one (91 crystals) and the entropy at 298 K 1.2% (62), with nine in ten within about 6 and 4%, but one soft polar mode was 30% too low."}, "notes": ["The force constants are from frozen waves at 8 distinct wavevectors, on a superlattice that is at least 11 Å across. One further wave was calculated apart, and the interpolation doesn't use it.", "The LO–TO splitting is from Born charges and ε∞ found by perturbation theory with r²SCAN.", "The optical frequencies at Γ are without the shift of the longitudinal modes.", "The sums over the modes are given whether or not the crystal survives to each temperature, and leave out anharmonicity and thermal expansion.", "An instability between the calculated wavevectors could be missed, as could a weak one to a uniform strain.", "The Debye temperature is that of a Debye spectrum with the same mean frequency, and can lie far from the usual one, which rests on the sound waves.", "Wavevectors q are in the reciprocal axes of the conventional cell.", "The values leave out spin–orbit coupling.", "The remaining notes are on the crystal's structure and ground state.", "The gap of a halide in r²SCAN is typically 25 to 35% too narrow, by our tests.", "With spin–orbit coupling a gap in r²SCAN is usually too narrow, so it needn't be nearer the real one than the gap without."], "caution": "Some of these results are doubtful; see the notes after them.", "values": {"has_imaginary_modes": null, "highest_frequency_cm-1": 720, "optical_frequencies_at_gamma_cm-1": [40, 47, 57, 58, 76, 85, 89, 96, 108, 111, 114, 119, 126, 139, 164, 192, 195, 201, 232, 240, 250, 263, 270, 276, 284, 294, 317, 332, 359, 379, 461, 477, 484, 525, 536, 567, 601, 622, 634, 659, 680, 715], "highest_longitudinal_frequency_at_gamma_cm-1": 720, "frequencies_at_zone_boundary_cm-1": {"q = (0, 0, 1/2)": [15, 29, 35, 41, 43, 55, 64, 72, 81, 92, 96, 108, 109, 116, 118, 139, 140, 167, 193, 196, 221, 239, 241, 255, 260, 276, 284, 291, 297, 321, 330, 359, 379, 463, 477, 506, 526, 564, 568, 604, 623, 653, 666, 681, 716], "q = (1/2, 1/2, 0)": [16, 30, 41, 52, 59, 64, 69, 80, 84, 95, 101, 108, 113, 116, 127, 128, 143, 165, 185, 195, 206, 243, 246, 255, 261, 270, 276, 281, 298, 312, 332, 366, 385, 460, 481, 495, 516, 542, 576, 608, 615, 665, 674, 678, 714], "q = (0, 1/2, 0)": [18, 36, 44, 47, 54, 58, 60, 76, 83, 92, 96, 103, 109, 118, 128, 131, 135, 168, 189, 197, 206, 237, 244, 252, 263, 271, 278, 285, 295, 314, 338, 360, 390, 463, 482, 488, 522, 528, 593, 614, 625, 652, 662, 679, 720], "q = (1/2, 0, 0)": [18, 35, 42, 47, 52, 62, 66, 78, 85, 89, 100, 101, 111, 115, 129, 135, 139, 166, 187, 193, 211, 236, 240, 257, 264, 269, 278, 290, 296, 313, 332, 371, 381, 466, 479, 488, 517, 556, 564, 606, 614, 655, 673, 691, 717], "q = (0, 1/2, 1/2)": [21, 33, 38, 44, 44, 64, 65, 80, 85, 89, 99, 104, 112, 115, 125, 126, 137, 167, 187, 195, 221, 235, 244, 250, 261, 271, 279, 286, 294, 315, 338, 359, 389, 465, 485, 494, 519, 528, 602, 608, 625, 648, 661, 679, 719], "q = (1/2, 1/2, 1/2)": [24, 38, 42, 46, 54, 64, 67, 82, 91, 96, 105, 108, 110, 120, 121, 126, 142, 162, 183, 205, 210, 239, 246, 256, 260, 273, 276, 279, 298, 314, 330, 366, 386, 462, 487, 495, 515, 542, 579, 604, 615, 664, 674, 678, 714], "q = (1/2, 0, 1/2)": [26, 30, 35, 44, 54, 58, 70, 80, 86, 90, 97, 103, 114, 120, 123, 125, 144, 161, 187, 204, 212, 236, 240, 257, 265, 269, 278, 290, 297, 314, 330, 370, 380, 468, 484, 491, 518, 556, 565, 602, 616, 659, 673, 687, 716]}, "dispersion_cm-1": {"(ζ, 0, 0)": {"ζ = 0": [0, 0, 0, 40, 47, 57, 59, 76, 86, 89, 98, 110, 112, 118, 122, 131, 139, 164, 192, 196, 202, 233, 240, 258, 266, 274, 280, 284, 296, 317, 332, 367, 379, 463, 478, 486, 535, 545, 568, 604, 633, 642, 679, 687, 717], "ζ = 1/4*": [11, 15, 35, 49, 50, 57, 64, 76, 84, 91, 98, 103, 112, 115, 127, 133, 140, 165, 189, 195, 206, 234, 240, 258, 264, 271, 279, 287, 296, 315, 332, 369, 380, 465, 478, 487, 525, 551, 567, 606, 623, 648, 676, 690, 717], "ζ = 1/2": [18, 35, 42, 47, 52, 62, 66, 78, 85, 89, 100, 101, 111, 115, 129, 135, 139, 166, 187, 193, 211, 236, 240, 257, 264, 269, 278, 290, 296, 313, 332, 371, 381, 466, 479, 488, 517, 556, 564, 606, 614, 655, 673, 691, 717]}, "(0, ζ, 0)": {"ζ = 0": [0, 0, 0, 40, 47, 57, 58, 80, 85, 92, 97, 111, 113, 117, 120, 127, 139, 167, 192, 195, 202, 233, 241, 250, 269, 273, 280, 288, 295, 317, 336, 361, 383, 462, 477, 488, 526, 537, 580, 622, 633, 648, 661, 681, 720], "ζ = 1/4*": [9, 20, 33, 43, 50, 56, 62, 75, 87, 92, 96, 105, 110, 119, 125, 128, 138, 167, 190, 196, 204, 235, 243, 251, 265, 270, 279, 287, 295, 315, 337, 361, 386, 463, 481, 486, 527, 530, 586, 621, 625, 650, 661, 680, 720], "ζ = 1/2": [18, 36, 44, 47, 54, 58, 60, 76, 83, 92, 96, 103, 109, 118, 128, 131, 135, 168, 189, 197, 206, 237, 244, 252, 263, 271, 278, 285, 295, 314, 338, 360, 390, 463, 482, 488, 522, 528, 593, 614, 625, 652, 662, 679, 720]}, "(0, 0, ζ)": {"ζ = 0": [0, 0, 0, 40, 47, 58, 58, 76, 87, 89, 97, 108, 111, 116, 125, 128, 143, 169, 194, 197, 221, 240, 240, 253, 263, 274, 284, 290, 296, 321, 332, 359, 379, 463, 477, 506, 526, 562, 570, 604, 623, 653, 666, 681, 716], "ζ = 1/4*": [10, 17, 29, 42, 45, 52, 60, 77, 83, 92, 100, 106, 110, 113, 123, 134, 142, 168, 193, 197, 221, 239, 241, 254, 262, 275, 284, 291, 296, 321, 331, 359, 379, 463, 477, 506, 526, 563, 570, 604, 623, 653, 666, 681, 716], "ζ = 1/2": [15, 29, 35, 41, 43, 55, 64, 72, 81, 92, 96, 108, 109, 116, 118, 139, 140, 167, 193, 196, 221, 239, 241, 255, 260, 276, 284, 291, 297, 321, 330, 359, 379, 463, 477, 506, 526, 564, 568, 604, 623, 653, 666, 681, 716]}}, "density_of_states": {"bin_width_cm-1": 40, "percent_of_modes": [6, 11, 14, 7, 6, 5, 11, 7, 2, 4, 0, 3, 5, 3, 2, 4, 5, 3, 0]}, "mean_frequency_cm-1": 282, "mean_frequency_by_element_cm-1": {"Ba": 90, "Ta": 181, "F": 315}, "debye_temperature_of_the_mean_frequency_K": 542, "widest_gap_cm-1": 70, "branch_groups": [{"branches": 17, "range_cm-1": [0, 144], "kinetic_energy_percent": {"F": 61, "Ta": 22, "Ba": 17}}, {"branches": 1, "range_cm-1": [161, 172], "kinetic_energy_percent": {"F": 89}}, {"branches": 3, "range_cm-1": [183, 226], "kinetic_energy_percent": {"F": 79, "Ta": 20}}, {"branches": 8, "range_cm-1": [232, 299], "kinetic_energy_percent": {"F": 92}}, {"branches": 1, "range_cm-1": [312, 321], "kinetic_energy_percent": {"F": 93}}, {"branches": 1, "range_cm-1": [329, 338], "kinetic_energy_percent": {"F": 96}}, {"branches": 1, "range_cm-1": [359, 371], "kinetic_energy_percent": {"F": 97}}, {"branches": 1, "range_cm-1": [379, 390], "kinetic_energy_percent": {"F": 99}}, {"branches": 1, "range_cm-1": [460, 468], "kinetic_energy_percent": {"F": 98}}, {"branches": 10, "range_cm-1": [477, 692], "kinetic_energy_percent": {"F": 92}}, {"branches": 1, "range_cm-1": [714, 720], "kinetic_energy_percent": {"F": 97}}], "zero_point_energy_meV_per_atom": 52.5, "vibrational_free_energy_meV_per_atom": {"50 K": 52, "100 K": 47, "200 K": 30, "298 K": 5, "600 K": -112, "1000 K": -323}, "vibrational_entropy_J_per_K_mol_atoms": {"50 K": 4.9, "100 K": 11.0, "200 K": 21.1, "298 K": 28.7, "600 K": 44.3, "1000 K": 56.6}, "isochoric_heat_capacity_J_per_K_mol_atoms": {"50 K": 6.5, "100 K": 11.5, "200 K": 17.5, "298 K": 20.5, "600 K": 23.6, "1000 K": 24.4}, "isochoric_specific_heat_at_298_K_J_per_g_K": 0.424, "mean_on_site_force_constant_N_per_m": {"Ba": 86, "Ta": 741, "F": 158}, "rms_displacement_along_one_axis_at_298_K_Å": null, "rms_displacement_along_one_axis_at_0_K_Å": null, "rms_displacement_by_axis_at_298_K_Å": null}, "structure": {"cell": {"a": 5.709, "b": 5.693, "c": 8.737, "alpha": 79, "beta": 85.67, "gamma": 62.99}, "sites": [["Ba", "1a", 0, 0, 0], ["Ta", "1a", 0.36, 0.2672, 0.2193], ["Ta", "1a", 0.3335, 0.4611, 0.6353], ["F", "1a", 0.0033, 0.7026, 0.552], ["F", "1a", 0.1276, 0.1259, 0.3004], ["F", "1a", 0.2295, 0.622, 0.2594], ["F", "1a", 0.1741, 0.2533, 0.7581], ["F", "1a", 0.4461, 1.0127, 0.0739], ["F", "1a", 0.2744, 0.6879, 0.7814], ["F", "1a", 0.3807, 0.239, 0.4725], ["F", "1a", 0.5485, 0.4077, 0.0588], ["F", "1a", 0.5295, 0.6024, 0.5055], ["F", "1a", 0.7087, 0.0223, 0.2817], ["F", "1a", 0.651, 0.1984, 0.7484], ["F", "1a", 1.0733, 0.4689, 0.0595]], "relaxed_in": "r²SCAN", "starting_structure": "a calculated one from the Open Quantum Materials Database"}, "ground_state": {"method": "r²SCAN", "program": "dft", "energy_above_hull_meV_per_atom": 25, "magnetic_order": "none"}, "notes_on_the_results": {"notes": ["No mode is imaginary at the wavevectors that were calculated. Between them the interpolation dips to 15i cm⁻¹ in a few modes, which is probably its own error. Calculated directly at q = (1/6, 1/6, −1/6), where it gave 14i, the lowest mode is 15 cm⁻¹. At its other dips, calculated directly, the lowest mode is 12 cm⁻¹ at q = (1/6, 0, 1/6).", "The zone's boundary is listed only where a wave doubles the cell. The softest mode there has 43% of its kinetic energy on Ta, 39% on F and 19% on Ba, and moves the atoms mostly along a. F moves furthest.", "The displacements are unsettled and may be far off, and the sums at 50 to 200 K are less sure than the rest, since they rest on the longest waves, which the interpolation makes too soft.", "A mode at Γ or on the zone's boundary is too soft, beside the calculation's noise, to be sure of its frequency or that it's real.", "The dispersion's lines are in the reciprocal axes of the conventional cell, and run from Γ up to the wave that doubles the primitive cell. A point with * is interpolated, which is least sure for the lowest branches, and can make a real mode imaginary. At ζ = 0 the longitudinal modes have their shift for that direction. Here the interpolation may well make the lowest modes too soft.", "The remaining notes are on the crystal's structure and ground state.", "The crystal's relaxation moved far from the starting structure."]}, "run_times": {"this_property": ["r²SCAN single point, 96 runs (15 atoms, 48 k-points): 20 to 39 s each on 4 vCPUs (Intel Xeon), summing to 47 min.", "r²SCAN single point, 419 runs: from 6 s (30 atoms, 24 k-points) to 87 s (90 atoms, 8 k-points) on 16 vCPUs, summing to 2.6 h.", "r²SCAN DFPT permittivity and Born charges with their ground state (15 atoms, 40 k-points, further k-points of its own for the field's response): 20 s on 16 vCPUs (Intel Xeon).", "phonopy, phonon spectrum and thermal properties from given force constants (15 atoms): 8 s on 4 vCPUs (AMD EPYC).", "phonopy, phonon density of states from given force constants (15 atoms): 4 s on 4 vCPUs (AMD EPYC).", "phonopy, phonon dispersion from given force constants (15 atoms): 2 s on 4 vCPUs (AMD EPYC).", "Together these used 45 vCPU-hours."]}}